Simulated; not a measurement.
{"reaction": "[IrCl₅(H₂O)]²⁻ + Cl⁻ ⇌ [IrCl₆]³⁻ + H₂O", "what": "Binding of Cl⁻, to give Ir(III) with 6 × chloride, at a net charge of −3", "ligand": {"name": "chloride", "as_a_neutral_molecule": "HCl", "SMILES_without_its_movable_protons,_and_with_its_donors_numbered": "[Cl-:1]"}, "about": "An equilibrium in water at 25 °C and infinite dilution, of the sort that decides what wet etches, cleans and polishes dissolve and keep in solution. A complex here has one central atom, and is given in its lowest form found, with whatever number of bound waters that has. Ions and ligands are crossed to fill series, so many of these species would really precipitate, polymerise or react further, or form too slowly to be seen, and none of that is considered.", "series": ["Binding of Cl⁻, to give M(III) with 6 × chloride, at a net charge of −3", "Binding of L, with a charge of −1, to give Ir(III) with 6 × L, at a net charge of −3", "Binding of Cl⁻, to give Ir(III) with n × chloride, at a net charge of +3 − n"], "method": {"solvent": "There are two models of the water, both inside a continuum. The fuller one gives each solute 12 explicit outer waters, beyond any that are bound to its centre. The other has no outer waters. The continuum has no hydrogen bonds, and hydrates small or highly charged ions too weakly, so without outer waters a reaction that neutralises charge is often too favourable by many powers of ten.", "structures": "The learned potential OrbMol-v2, with a cheap continuum and corrections from DFT, searched the number of bound waters, the donors, the protons' places, the shape and the conformation. The lowest forms were then relaxed in B3LYP-D4 by PySCF, in C-PCM water with SMD's radii, with def2-SVP on H to F, def2-TZVP on heavier atoms (less the main groups' f functions), and diffuse functions on N, chalcogens and halogens. They were ranked by their free energy in ωB97M-V, the main method, less 8 kJ/mol for each bound water, which is our estimate of its gain from outer waters. The lowest was given outer waters, as were any close second and any likely form with one or two more bound waters, which may last only among outer ones. The lowest of those was then taken, by that method and the potential's vibrations, or by DFT's own where those were in doubt. It's used in every method. The model with no outer waters uses the form from which that cluster was begun, which needn't be its own lowest. Except under its clusters, a species is described below as it is with no outer waters.", "outer_waters": "The learned potential searched about 250 arrangements of the outer waters on that form, and B3LYP-D4 relaxed the whole of the likeliest cluster in which the solute keeps its protons and ligands. Its vibrations are from one-sided differences of DFT's forces, less the potential's estimate of their anharmonic error. A solute X has the chemical potential of X(H₂O)₁₂, less that of (H₂O)₁₂ at a twelfth of the liquid's concentration. One minimum so stands for the liquid's many arrangements. Bound waters may come off as it relaxes, which leaves more than 12 outer ones, and those further ones are subtracted at water's own chemical potential. The solute's conformation isn't searched again among the waters, so it may keep an inner hydrogen bond that they would really open. A free ligand, or an ion with only water's ligands, usually has the mean of two or three independent searches. Any CCSD(T) value with outer waters is ωB97M-V's, plus what CCSD(T) changes in the reaction without them, in which each proton is for this counted as H₃O⁺ less H₂O. There is none if a species has another form among the waters.", "free_energies": "All methods share the terms for nuclear motion: a rigid rotor with B3LYP-D4's unscaled harmonic vibrations, from differences of its forces, with Grimme's free-rotor entropy for modes under about 100 cm⁻¹. Small imaginary wavenumbers, which waters' nearly free turns often give, count as real. The terms include the spin's multiplicity and the symmetry number, which for a complex and its clusters is that of its donors on the nearest ideal polyhedron, halved if it's chiral and its ligand isn't. A linear complex has the whole molecule's, if that is larger. Other forms, conformers and orbital degeneracy aren't counted. Solutes are at 1 mol/L, and water is the pure liquid.", "stand_ins": "So it searched again, with a closed-shell element standing in for the centre, for the forms and outer waters of [IrCl₅(H₂O)]²⁻, and for the forms and outer waters of [IrCl₆]³⁻. DFT relaxed both results with the real element, and the second was taken if it was clearly lower or a new form.", "energies": "Final energies are single points by PySCF, in the def2-TZVPD basis with density fitting, in SMD's continuum of water at 25 °C, with SMD18's radii for Br and I and at least 2 Å for each metal. Elements past Kr have def2's scalar-relativistic core potentials, and there is no other relativity, no spin–orbit coupling and no counterpoise correction. The second continuum is C-PCM, with 1.2 times the van der Waals radii (1.32 Å for H, and at least 2.4 Å for metals) and no surface tensions. The values in a vacuum are on the same structures. There most ions with two or more negative charges don't bind their last electrons, which only the basis holds in.", "water": "With outer waters, a water molecule's chemical potential is the step from (H₂O)₁₂ to (H₂O)₁₃, by the means of about 16 searches of each. Without them, it's that of one molecule in the continuum, at 55.34 mol/L.", "properties": "Charges, spins and Wiberg's bond orders are of ωB97M-V's orbitals in SMD, in intrinsic atomic orbitals that are built on the free atoms' Hartree–Fock orbitals. The frontier levels are that calculation's too, where the lowest empty one is often a diffuse state, and the dipole is about the centre of mass.", "tests": "Of 464 species that were searched again with twice the starts, 13 came out over 14 kJ/mol lower with outer waters, which is 2.5 powers of ten in a constant, and 13 as much higher. The largest fall was 25 kJ/mol. Of 925 searches of outer waters on ions that had several, 1 ended over 25 kJ/mol above their middle one, or the lower of two. Such a stray is left out, but wouldn't be noticed in a complex with a ligand, which nearly always has only one. In 189 reactions with no outer waters, ωB97M-V/def2-QZVPPD was 2.9 kJ/mol from the main method on average (4.2% of their free energies' mean size). In 189 reactions with no outer waters, ωB97M-V by Psi4 was 0.9 kJ/mol from the main method on average (1.3% of their free energies' mean size).", "runs": "The runs below include those on rival forms, whose warnings needn't apply to the forms that are used."}, "results": [{"model": "with 12 outer waters", "equation": "[IrCl₅(H₂O)]²⁻ + Cl⁻ ⇌ [IrCl₆]³⁻ + H₂O", "known_error": "Against 553 binding constants that were measured, or follow from measured constants, ωB97M-V's values with 12 outer waters were 2.5 powers of ten off on average (50% of their mean size), with a mean error of +1.8. The other methods' average misses were: PBE0-D3(BJ) 3.3, r²SCAN-D4 2.9, CCSD(T) 2.5 (on 131). Between like-charged cases that differ only in the ion or the ligand, the 2741 changes were off by 67% of their measured mean size, and 92% of the 1754 of a power of ten or more had the right sign. Within one oxidation state, the 2708 changes were off by 67% of their measured mean size, and 92% of the 1736 of a power of ten or more had the right sign. The check of ωB97M-V, whose marks were 2 powers of ten, 50% and 85%, was missed. For the 270 with a ligand that we class, like this one, as binding by one donor, the mean error was +0.3, with a standard deviation of 1.9. For the 39 with this ligand, the mean error was −1.0, with a standard deviation of 2.0. Too few have this case's charges or this ion to give an error for those.", "scatter": "Independent searches of one solute's outer waters scatter by about 6 kJ/mol, which here is a standard deviation of about 1.5 in the value.", "log₁₀ K of binding": {"ωB97M-V": -6.7, "PBE0-D3(BJ)": -6.4, "r²SCAN-D4": -7.5}, "agreement": "The 3 methods agree in sign, and span 1.1, or 16% of ωB97M-V's value. They share the structures and the model of the water, whose errors aren't in that spread."}, {"model": "with no outer waters", "equation": "[IrCl₅(H₂O)]²⁻ + Cl⁻ ⇌ [IrCl₆]³⁻ + H₂O", "known_error": "Against 553 binding constants that were measured, or follow from measured constants, ωB97M-V's values with no outer waters were 9.3 powers of ten off on average (185% of their mean size), with a mean error of +9.3. The other methods' average misses were: PBE0-D3(BJ) 10.0, r²SCAN-D4 10.1, LC-ωPBE-D3(BJ) 10.4, CCSD(T) 9.1 (on 188). Between like-charged cases that differ only in the ion or the ligand, the 2741 changes were off by 121% of their measured mean size, and 93% of the 1754 of a power of ten or more had the right sign. Within one oxidation state, the 2708 changes were off by 120% of their measured mean size, and 93% of the 1736 of a power of ten or more had the right sign. The check of ωB97M-V, whose marks were 2 powers of ten, 50% and 85%, was missed. For the 270 with a ligand that we class, like this one, as binding by one donor, the mean error was +6.9, with a standard deviation of 5.1. For the 39 with this ligand, the mean error was +8.3, with a standard deviation of 4.2. Too few have this case's charges or this ion to give an error for those.", "log₁₀ K of binding": {"ωB97M-V": -0.6, "PBE0-D3(BJ)": -0.6, "r²SCAN-D4": -0.8, "LC-ωPBE-D3(BJ)": -0.8}, "agreement": "The 4 methods agree in sign, and span 0.2. They share the structures and the model of the water, whose errors aren't in that spread.", "in_another_continuum": {"ωB97M-V in C-PCM": 0.7}}], "free_energy's_parts_kJ_per_mol": {"ωB97M-V energy in a vacuum": 535.1, "ωB97M-V SMD solvation": -529.7, "B3LYP-D4 nuclear motion, with spin and symmetry": -2.0, "total with no outer waters": 3.4, "ωB97M-V change to the model with outer waters": 35.1, "total with 12 outer waters": 38.4}, "species": [{"species": "[IrCl₅(H₂O)]²⁻", "spin": "singlet", "spins_tried": ["singlet"], "coordination_number": 6, "shape": "octahedral", "opposite_each_other": ["Cl and Cl", "Cl and Cl", "Cl and H₂O"], "bonds_to_the_centre": [{"donor": "Cl", "B3LYP-D4_lengths_Å": [2.363, 2.405, 2.406, 2.409, 2.409], "ωB97M-V_bond_orders": [0.56, 0.46, 0.46, 0.45, 0.45]}, {"donor": "H₂O", "B3LYP-D4_lengths_Å": [2.147], "ωB97M-V_bond_orders": [0.28]}], "ωB97M-V_charges_e": {"Ir": 0.94, "Cl, on average": -0.62, "H₂O": 0.17}, "most_positive_proton": {"on": "O", "ωB97M-V_charge_e": 0.426, "B3LYP-D4_bond_length_Å": 0.976}, "ωB97M-V_levels_eV": {"highest filled": -8.151, "lowest empty": 0.8}, "ωB97M-V_dipole_D": 8.31, "ωB97M-V_SMD_solvation_energy_kJ_per_mol": -731.0, "B3LYP-D4_zero_point_energy_kJ_per_mol": 81.5, "symmetry_number": 4, "searched": {"relaxations by the learned potential": 528, "constitutions ranked by DFT": 12, "forms that DFT began to relax": 15}, "its_clusters_with_outer_waters": [{"hydrogen_bonds_given_to_the_outer_waters": 2, "hydrogen_bonds_taken_from_them": 9, "ωB97M-V_charge_on_them_e": -0.3, "B3LYP-D4_bonds_to_the_centre_Å": {"Cl": [2.376, 2.388, 2.4, 2.413, 2.421], "H₂O": [2.104]}, "ωB97M-V_chemical_potential_less_that_with_no_outer_waters_kJ_per_mol": -33.8}]}, {"species": "Cl⁻", "spin": "singlet", "ωB97M-V_most_negative_donor's_charge_e": -1.0, "ωB97M-V_levels_eV": {"highest filled": -8.9, "lowest empty": 2.17}, "ωB97M-V_dipole_D": 0.0, "ωB97M-V_SMD_solvation_energy_kJ_per_mol": -269.7, "B3LYP-D4_zero_point_energy_kJ_per_mol": 0.0, "symmetry_number": 1, "its_clusters_with_outer_waters": [{"hydrogen_bonds_given_to_the_outer_waters": 0, "hydrogen_bonds_taken_from_them": 4, "ωB97M-V_charge_on_them_e": -0.25, "ωB97M-V_chemical_potential_less_that_with_no_outer_waters_kJ_per_mol": -32.2}, {"hydrogen_bonds_given_to_the_outer_waters": 0, "hydrogen_bonds_taken_from_them": 4, "ωB97M-V_charge_on_them_e": -0.27, "ωB97M-V_chemical_potential_less_that_with_no_outer_waters_kJ_per_mol": -30.5}, {"hydrogen_bonds_given_to_the_outer_waters": 0, "hydrogen_bonds_taken_from_them": 4, "ωB97M-V_charge_on_them_e": -0.26, "ωB97M-V_chemical_potential_less_that_with_no_outer_waters_kJ_per_mol": -31.9}]}, {"species": "[IrCl₆]³⁻", "spin": "singlet", "spins_tried": ["singlet"], "coordination_number": 6, "shape": "octahedral", "bonds_to_the_centre": [{"donor": "Cl", "B3LYP-D4_lengths_Å": [2.419, 2.419, 2.42, 2.42, 2.42, 2.42], "ωB97M-V_bond_orders": [0.45, 0.45, 0.45, 0.45, 0.45, 0.45]}], "ωB97M-V_charges_e": {"Ir": 0.89, "Cl, on average": -0.65}, "ωB97M-V_levels_eV": {"highest filled": -7.775, "lowest empty": 0.882}, "ωB97M-V_dipole_D": 0.0, "ωB97M-V_SMD_solvation_energy_kJ_per_mol": -1499.6, "B3LYP-D4_zero_point_energy_kJ_per_mol": 16.9, "B3LYP-D4_symmetric_stretch_of_the_bonds_to_the_centre_cm⁻¹": 285, "symmetry_number": 24, "searched": {"relaxations by the learned potential": 528, "constitutions ranked by DFT": 3, "forms that DFT began to relax": 4}, "B3LYP-D4_harmonic_wavenumbers_cm⁻¹": "122 123 126 132 135 138 156 158 158 254 255 256 266 266 285", "B3LYP-D4_atoms_Å": "Ir 0.000 0.000 0.000; Cl -1.648 -1.761 -0.199; Cl 0.503 -0.723 2.253; Cl -0.503 0.723 -2.253; Cl -1.698 1.495 0.859; Cl 1.647 1.762 0.199; Cl 1.698 -1.495 -0.859", "its_clusters_with_outer_waters": [{"hydrogen_bonds_given_to_the_outer_waters": 0, "hydrogen_bonds_taken_from_them": 10, "ωB97M-V_charge_on_them_e": -0.62, "B3LYP-D4_bonds_to_the_centre_Å": {"Cl": [2.397, 2.404, 2.406, 2.413, 2.413, 2.426]}, "ωB97M-V_chemical_potential_less_that_with_no_outer_waters_kJ_per_mol": -39.4}], "the_first_cluster's_B3LYP-D4_atoms_Å": "Ir 0.000 0.000 0.000; Cl -1.337 -1.846 0.791; Cl 1.665 -0.377 1.724; Cl -1.597 0.328 -1.756; Cl -1.273 1.469 1.415; Cl 1.282 1.872 -0.801; Cl 1.268 -1.441 -1.463; O 0.908 2.048 3.608; H 1.309 1.199 3.332; H 0.107 2.061 3.040; O 1.853 -4.157 0.097; H 1.543 -3.959 1.012; H 1.700 -3.313 -0.382; O 1.899 6.086 1.619; H 2.136 5.130 1.656; H 0.929 6.083 1.462; O 0.832 -3.312 2.552; H -0.018 -3.076 2.126; H 1.295 -2.449 2.518; O -0.849 4.272 -1.010; H -1.737 3.851 -1.079; H -0.232 3.520 -0.887; O -0.734 -2.779 -3.601; H -1.310 -3.198 -2.917; H -0.151 -2.207 -3.060; O -0.862 5.928 1.144; H -1.236 6.764 0.827; H -0.878 5.326 0.354; O 0.090 -5.764 -1.167; H 0.035 -6.626 -0.729; H 0.751 -5.231 -0.644; O -2.033 -3.989 -1.469; H -1.833 -3.304 -0.796; H -1.347 -4.680 -1.319; O 2.527 3.379 1.747; H 1.996 2.997 2.483; H 2.184 2.909 0.958; O -3.276 2.928 -1.169; H -3.716 3.072 -2.021; H -2.816 2.062 -1.270; O 0.767 -5.154 -3.840; H 0.286 -4.296 -3.856; H 0.583 -5.492 -2.938"}], "run_times": ["a search by a learned potential (OrbMol-v2, with a cheap continuum), with single points by B3LYP-D4 in C-PCM water in PySCF, 3 runs (3 to 12 atoms): 18 to 83 s each on 8 vCPUs (AMD EPYC).", "relaxation of the likeliest forms by B3LYP-D4 in C-PCM water, in PySCF, 5 runs (7 to 12 atoms): 59 to 189 s each on 8 vCPUs (AMD EPYC, Intel Xeon).", "a search by a learned potential (OrbMol-v2, with a cheap continuum), with single points and forces by B3LYP-D4 in C-PCM water in PySCF, 2 runs (7 to 12 atoms): 71 to 190 s each on 8 vCPUs (AMD EPYC).", "a search by a learned potential (OrbMol-v2, with a cheap continuum and a closed-shell stand-in for the centre), with single points and forces by B3LYP-D4 in C-PCM water in PySCF, 2 runs (7 to 12 atoms): 87 to 163 s each on 8 vCPUs (AMD EPYC, Intel Xeon).", "relaxation of the likeliest forms by B3LYP-D4 in C-PCM water, in PySCF (3 atoms): 17 s on 4 vCPUs (AMD EPYC).", "vibrations by B3LYP-D4 in C-PCM water, in PySCF (3 atoms): 5 s on 4 vCPUs (AMD EPYC).", "def2-TZVPD single points in PySCF, in four functionals in SMD water, and in ωB97M-V also in C-PCM and a vacuum, 6 runs (1 to 9 atoms): 9 to 370 s each on 4 vCPUs (AMD EPYC, Intel Xeon).", "vibrations by B3LYP-D4 in C-PCM water, in PySCF, 2 runs (7 to 9 atoms): 76 to 136 s each on 16 vCPUs (AMD EPYC).", "a search of outer waters by a learned potential (OrbMol-v2, with a cheap continuum), 5 runs (37 to 45 atoms): 419 to 637 s each on 32 vCPUs (AMD EPYC).", "relaxation with outer waters by B3LYP-D4 in C-PCM water, in PySCF, 7 runs (37 to 45 atoms): 310 to 2,121 s each on 16 vCPUs (AMD EPYC, Intel Xeon).", "a search of outer waters by a learned potential (OrbMol-v2, with a cheap continuum), with a closed-shell stand-in for the centre, 2 runs (43 to 45 atoms): 466 to 621 s each on 32 vCPUs (Intel Xeon).", "vibrations with outer waters by B3LYP-D4 in C-PCM water, in PySCF, 7 runs (37 to 45 atoms): 642 to 1,969 s each on 32 vCPUs (AMD EPYC, Intel Xeon).", "def2-TZVPD single points in PySCF, in three functionals in SMD water, 2 runs (43 to 45 atoms): 1,029 to 1,275 s each on 16 vCPUs (AMD EPYC).", "single point by B3LYP-D4 in C-PCM water, in PySCF (1 atoms): 11 s on 4 vCPUs (AMD EPYC).", "def2-TZVPD single points in PySCF, in three functionals in SMD water, 3 runs (37 atoms): 535 to 639 s each on 8 vCPUs (AMD EPYC, Intel Xeon)."]}